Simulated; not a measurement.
{"property": "XPS core-level shifts at a defect", "host": "4H-SiC", "formula": "SiC", "space_group": "P6_3mc", "defect": "Si on a site of C next to an interstitial C", "symbol": "Si_C–C_i(0)", "charge": 0, "series": ["Core-level shifts of the host's atoms around native defects in 4H-SiC"], "method": "Every value is calculated by DFT, and not measured, in the plane-wave PAW program VASP 6.6.1. The cell has 160 sites, on a lattice from r²SCAN in our DFT code, with one mean-value k-point, a cutoff of 410 eV and the PAW files C and Si_GW. The start is the lowest state of this charge in an earlier search of many sites, shapes and spins, in r²SCAN and HSE06. Its relaxation is in the meta-GGA r²SCAN, as a closed shell. That state's bonds, charges and core levels are used to choose at most three atoms, within 5.5 Å of the defect. On that structure, r²SCAN, the screened hybrid HSE06 and the GGA PBEsol give each one's binding energy as the difference of two total energies (ΔSCF), without and with a whole core hole. Its electron leaves the cell, the valence electrons relax, and the atoms and the other core electrons are held. The hole has no spin, and there is no spin–orbit coupling. Such an energy holds a constant of the PAW file, so only its shift is given, from a reference in the same supercell. Our own code aligns each cell with the perfect one by its far atoms' core levels, and takes out the potential of a charged defect's images, as Kumagai and Oba's point charges (Phys. Rev. B 89, 195205) in the crystal's calculated static permittivity. Bader charges are from critic2, with the smooth valence density summed in the whole density's basins, so they can differ from all-electron ones. The warm-ups start from neutral atoms' density, which in a charged cell draws a harmless warning from VASP's mixer (BRMIX).", "definitions": "A positive shift is to a higher binding energy. It's that between two peaks of one sample, with one Fermi level, in the limit of few defects. A defect that moves the Fermi level also moves all the peaks together, which isn't counted. A charged defect's own potential is counted, with no screening by free carriers or by a nearby defect of the other sign. The initial-state part is from the Kohn–Sham core level in the ground state, and the screening part is the rest, which is negative where the electrons screen the hole better than at the reference. The final state is the one that an SCF with a closed shell reached, and there are no satellites, widths or intensities. Few atoms lie beside a dilute defect, so a shift doesn't show that its peak could be seen. A small v is a vacancy.", "lab_check": "This method missed its lab check, whose mark was a mean miss of 25%. On 36 shifts of a host's atom with one or two known bonds changed, r²SCAN's mean miss was 0.63 eV, or 56% of the measured shifts' mean size (59% in HSE06 and 52% in PBEsol). Of the 34 that were measured at 0.3 eV or more, it gave 33 the right sign and 1 almost no shift, but it gave the smaller shift of Si–H in silicon the wrong sign. All are lines of O, C, Si, Ge or As, so no metal's line was checked, and none was measured at a lone defect in a bulk crystal. They are of the same bond at a surface, at an interface or in a film, where its strain, screening and charge differ. Our shift was too large in 13 of the 14 where our defect was charged (mostly O–H), and too small in 15 of the 22 where it was neutral. On 6 shifts between two forms of a guest, mostly in heavily doped or implanted samples, r²SCAN's mean miss was 2.55 eV (89%), with every sign right. Most of that miss is from two shifts in SiO₂ between forms of opposite charge, which it made about 2.5 times too large.", "known_error": "In our tests in r²SCAN, a cell about twice as large moved 35 shifts at 16 charged defects by a mean 0.02 eV (1.5% of their mean size) and at most 0.08, and 12 shifts at 6 neutral ones by a mean 0.04 eV (6%) and at most 0.15, at a deep defect in silicon. A cutoff of 600 eV with harder PAW files for the light elements moved 20 shifts by a mean 0.01 eV (0.7%). Like atoms' core levels in the perfect cells differ by up to 0.04 eV, and mostly by under 0.01, so a shift of under 0.1 eV means little. Searching 61 defects again, with three times the random moves, found a lower state at 7 of their 183 stable charges (4%).", "notes": ["In our tests on a few gas molecules, the frozen core of this PAW file for Si made Si 2p shifts about 10% larger than all-electron ΔSCF's in PySCF with bonds to F or Cl, and about 20% with bonds to O."], "lines": [{"line": "Si 2p", "atom": "Si1", "which": "part of the defect itself, on no site of Si's own or sharing one", "neighbours_in_r²SCAN": "1 C at 1.86 Å and 4 Si at 2.15 to 2.30 Å", "against": "the mean line of Si's sites in the perfect crystal", "shift_eV": {"r²SCAN": -2.07, "HSE06": -2.01, "PBEsol": -1.84}, "agreement_between_methods": "The three methods agree on the sign. They span 0.23 eV, or 12% of their mean size.", "parts_in_r²SCAN_eV": {"initial_state": -1.78, "screening": -0.29}, "alignment_and_images_included_in_r²SCAN_eV": 0.1, "reference_sites_in_r²SCAN": [{"share": 0.5, "neighbours": "4 C at 1.88 to 1.89 Å", "Bader_charge_e": 2.74, "shift_from_the_mean_eV": -0.02}, {"share": 0.5, "neighbours": "4 C at 1.89 to 1.90 Å", "Bader_charge_e": 2.73, "shift_from_the_mean_eV": 0.02}]}, {"line": "C 1s", "atom": "C2", "which": "part of the defect itself, on no site of C's own or sharing one", "neighbours_in_r²SCAN": "1 C at 1.49 Å and 3 Si at 1.77 to 1.86 Å", "against": "the mean line of C's sites in the perfect crystal", "note": "With the hole the far atoms feel only part of the charge that they do of a hole in the perfect crystal (60% in r²SCAN and 57% in PBEsol). So some charge may have fallen towards that hole, or another final state may lie close by, and this shift is less sure.", "shift_eV": {"r²SCAN": -0.56, "HSE06": -0.59, "PBEsol": -0.47}, "agreement_between_methods": "The three methods agree on the sign. They span 0.12 eV, or 22% of their mean size.", "parts_in_r²SCAN_eV": {"initial_state": -0.24, "screening": -0.32}, "alignment_and_images_included_in_r²SCAN_eV": 0.1, "reference_sites_in_r²SCAN": [{"share": 0.5, "neighbours": "4 Si at 1.88 to 1.90 Å", "Bader_charge_e": -2.73, "shift_from_the_mean_eV": -0.03}, {"share": 0.5, "neighbours": "4 Si at 1.89 Å", "Bader_charge_e": -2.73, "shift_from_the_mean_eV": 0.03}]}, {"line": "C 1s", "atom": "C17", "which": "of the C at and around the defect, the one with the largest positive initial-state shift, which is on or near a site of its own, 3.3 Å from the nearest part of the defect", "neighbours_in_r²SCAN": "4 Si at 1.90 to 1.92 Å", "against": "the line of C on the same kind of site in the perfect crystal", "shift_eV": {"r²SCAN": 0.27, "HSE06": 0.27, "PBEsol": 0.26}, "shift_from_the_mean_line_of_all_its_sites_eV": {"r²SCAN": 0.29, "HSE06": 0.3, "PBEsol": 0.29}, "agreement_between_methods": "The three methods agree on the sign. They span 0.01 eV, or 4% of their mean size.", "parts_in_r²SCAN_eV": {"initial_state": 0.35, "screening": -0.08}, "alignment_and_images_included_in_r²SCAN_eV": 0.1, "reference_sites_in_r²SCAN": [{"share": 0.5, "neighbours": "4 Si at 1.88 to 1.90 Å", "Bader_charge_e": -2.73, "shift_from_the_mean_eV": -0.03}, {"is_this_atom's": true, "share": 0.5, "neighbours": "4 Si at 1.89 Å", "Bader_charge_e": -2.73, "shift_from_the_mean_eV": 0.03}]}], "structure_in_r²SCAN": {"shape": "One Si lies on a 4-fold site of C, with 1 C at 1.86 Å and 4 Si at 2.15 to 2.30 Å. One C lies between the sites, with 1 C at 1.49 Å and 3 Si at 1.77 to 1.86 Å. Those two atoms are 1.86 Å apart. Of the host's other atoms, these have drawn apart: Si–C from 1.88 to 2.69 Å. The site of C that holds Si is of kind 2 of 2, which has 4 Si at 1.89 Å in the perfect crystal.", "largest_force_eV_per_Å": 0.01, "triplet_above_the_closed_shell_at_this_structure_and_k_point_eV": 1.2, "nearest_and_most_shifted_atoms": {"columns": "atom, x, y and z (Å from the defect's middle), and initial-state shift (eV; C 1s and Si 2p) from its own site in the perfect crystal, or for one of the defect's own atoms from its reference", "rows": ["Si1 0.342 0.314 -0.805 -1.78", "C2 -0.342 -0.314 0.805 -0.24", "C3 -1.606 -0.813 1.409 +0.01", "Si4 0.670 0.471 2.026 -0.18", "Si5 -1.610 -0.832 -0.405 -0.08", "Si6 0.418 2.411 -0.324 -0.75", "Si7 2.208 -0.652 -0.307 -0.74", "Si8 0.322 0.290 -3.051 -0.09", "C9 2.167 -0.563 1.566 -0.39", "Si10 -1.248 -2.454 2.133 -0.28", "C11 0.469 2.279 1.551 -0.27", "Si12 -2.830 0.327 2.134 -0.32", "C13 -1.219 -2.463 -1.099 +0.04", "C14 0.372 -3.198 1.510 +0.15", "C15 1.960 -2.371 -1.022 +0.02", "C16 -1.191 3.066 -1.028 +0.00", "C17 0.392 0.327 3.915 +0.35", "C18 1.917 1.209 -3.521 +0.31", "Si19 3.607 0.352 2.154 -0.30"]}, "primitive_cell_Å": ["3.0779 0.0000 0.0000", "-1.5390 2.6655 0.0000", "0.0000 0.0000 10.0772"], "supercell_matrix": [[0, 4, 0], [2, -1, -1], [-5, -2, 0]], "nearest_image_Å": 12.3}, "run_times": ["r²SCAN relaxation in VASP, with core levels and a triplet's single point (161 atoms): 628 s on 16 vCPUs (AMD EPYC).", "r²SCAN relaxation of the perfect cell in VASP, with core levels and Bader charges (160 atoms): 369 s on 16 vCPUs (AMD EPYC).", "r²SCAN single point in VASP, and its Bader charges in critic2, 2 runs (160 to 161 atoms): 228 to 230 s each on 16 vCPUs (AMD EPYC).", "r²SCAN single points without a core hole and with each, in VASP, from a semilocal warm-up, 3 runs (160 to 161 atoms): 379 to 752 s each on 16 vCPUs (AMD EPYC).", "HSE06 single point without a core hole, in VASP, from a semilocal warm-up, 2 runs (160 to 161 atoms): 507 to 651 s each on 16 vCPUs (AMD EPYC, Intel Xeon).", "HSE06 single point with a core hole, in VASP, from a semilocal warm-up, 7 runs (160 to 161 atoms): 397 to 755 s each on 16 vCPUs (AMD EPYC).", "PBEsol single points without a core hole and with each, in VASP, from a semilocal warm-up, 3 runs (160 to 161 atoms): 191 to 260 s each on 16 vCPUs (AMD EPYC).", "PBEsol single point without a core hole, in VASP, from a semilocal warm-up (160 atoms): 72 s on 16 vCPUs (AMD EPYC)."]}